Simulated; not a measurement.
{"formula": "Au3F8", "space_group": "P2_1/c", "property": "vacancy", "of": {"defect": "F vacancy", "site": ["F", "4e", 0.1832, 0.5976, 0.3599], "charge": 0}, "method": {"name": "r²SCAN+rVV10 supercell, relaxed in a fixed cell", "program": "dft", "known_error": "In 25 pure metals the vacancy's energy was 0.3 eV from the measured one on average and up to 1.1 eV off, and five vacancies other than O's in compounds with a gap were 0.2 to 1.1 eV too low; no alloy or metallic compound was checked, and of magnetic compounds only two oxides, whose O vacancies were 0.3 and 0.9 eV too high."}, "notes": ["It is in a ferromagnetic supercell of 88 atoms that repeats every 11.3 Å.", "In the compound the chemical potential of F is at most its element's, and wherever it is lower, the vacancy costs less by as much.", "Only the neutral defect was calculated, though in a crystal with a gap a charged one may cost less.", "An element's sites are numbered in the order in which the structure lists them.", "The values leave out spin–orbit coupling.", "The remaining notes are on the crystal's structure and ground state.", "Without a U, the gap in r²SCAN+rVV10 of a compound with moments on an open d shell can be several times too narrow.", "r²SCAN+rVV10 can choose the wrong magnetic order, or give one to a crystal that really has none."], "caution": "The crystal's structure or ground state is in some doubt; see the notes after the results.", "structure": {"cell": {"a": 5.117, "b": 10.645, "c": 7.63, "beta": 132.19}, "sites": [["Au", "2a", 0, 0, 0], ["Au", "4e", 0.1346, 0.1805, 0.4523], ["F", "4e", 0.0545, 0.6553, 0.7052], ["F", "4e", 0.1832, 0.5976, 0.3599], ["F", "4e", 0.3384, 0.0223, 0.6067], ["F", "4e", 0.4178, 0.2306, 0.2468]], "relaxed_in": "r²SCAN+rVV10", "starting_structure": "a measured one from the Crystallography Open Database"}, "values": {"formation_energy_with_its_atom_put_in_its_element_eV": 2.43, "the_same_with_no_atom_moved_eV": 3.54, "element_as": "F₂ molecules", "change_of_net_moment_muB": -1.0}, "ground_state": {"method": "r²SCAN+rVV10", "program": "dft", "energy_above_hull_meV_per_atom": 0, "magnetic_order": "ferromagnetic", "kind_of_order_is_decided_in_this_method": false}, "notes_on_the_results": {"notes": ["Of the sites that DFT relaxed, the cheapest is F2.", "Relaxing moves the nearest atoms: 2 Au by 0.41 Å inwards on average. The distances that shorten by 0.4 Å or more, to under 3.6 Å, are 1 Au–Au from 3.59 to 2.62 Å, 1 Au–F from 3.70 to 3.06 Å, 1 Au–F from 3.93 to 3.36 Å, 1 Au–F from 4.43 to 3.56 Å, 1 F–F from 3.02 to 2.61 Å, 1 F–F from 3.83 to 3.42 Å and 1 more, which may include new bonds.", "The crystal's gap in r²SCAN+rVV10 is 1.16 eV, and the vacancy leaves no level deep in it, and no free electrons or holes. Its empty levels lie down to about 0.2 eV under the conduction band, and its filled levels lie in the valence band or near it, so any electrons that it frees lie that low, which doesn't rule out a deep donor.", "A learned potential (PET-OMat) gave DFT its first guesses, and found no other low minimum by pushing the atoms around this vacancy. From the undistorted crystal, DFT reached the same energy. Also relaxed: F1 from its first guess, 0.24 eV higher (its largest move is F's 0.75 Å and its shortest new contact is Au–Au at 2.64 Å); F3, 0.25 eV higher (its largest move is F's 0.45 Å, its shortest new contact is Au–F at 2.45 Å and its highest filled level lies about 0.3 eV above the valence band); F1 from a pushed guess, 0.36 eV higher (its largest move is F's 1.01 Å, its shortest new contact is Au–F at 1.98 Å and its highest filled level lies about 0.4 eV above the valence band); F4, 0.41 eV higher.", "The remaining notes are on the crystal's structure and ground state.", "The magnetic order is undecided, since the lowest states are too close to rank with confidence.", "The gap depends on the order: in r²SCAN+rVV10 and on the same k-points, another state, with opposed spins and no net moment, has a gap that is 0.07 eV wider."]}, "run_times": {"this_property": ["The learned potential PET-OMat, relaxations of a supercell with a vacancy (87 atoms, 4 defect positions): 2.0 min on 16 vCPUs (AMD EPYC).", "r²SCAN+rVV10 relaxation in a fixed cell, 9 runs (5 k-points, spin-polarised): from 69 s (87 atoms, 6 steps) to 1.8 min (87 atoms, 9 steps) on 16 vCPUs (AMD EPYC), summing to 14 min.", "r²SCAN+rVV10 single point, 6 runs (spin-polarised): from 16 s (22 atoms, 80 k-points) to 2.2 min (87 atoms, 20 k-points) on 16 vCPUs (AMD EPYC), summing to 5.3 min.", "r²SCAN+rVV10 single point (22 atoms, 20 k-points, spin-polarised): 17 s on 4 vCPUs (AMD EPYC).", "Together these used 5.6 vCPU-hours.", "Its runs, timed or not, include those on the perfect crystal, but not any shared ones behind its element's energy."]}}